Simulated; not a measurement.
{"fragment": "cyclo[C(CF3)CHC(CF3)OSiO]", "formula": "SiC5HO2F6", "face": "Cu(111)", "about": "Part of a network of reactions for the thermal atomic layer deposition of Cu on itself. The slab was cut from the crystal at rev-vdW-DF2's lattice (a = 3.608 Å), and is 6.2 Å thick, with its lowest 50% of atoms held. In rev-vdW-DF2's tests of this slab with Cl, CO and an adatom, a finer k-mesh than the energies' moved an energy of adsorption by up to 0.02 eV (1.4%), a wider cell (where the site was the same) by 0.03 eV (2.2%), and more held layers by 0.04 eV (3.0%), where the percentages are of those energies' mean size.", "method": "Plane-wave PAW DFT. rev-vdW-DF2 made the structures and vibrations, from starts that learned potentials proposed, and r²SCAN+rVV10, optB88-vdW and RPBE are single points on those structures. optB88-vdW is close kin to rev-vdW-DF2, so their agreement shows little, and RPBE has no dispersion, so it binds large fragments too weakly. A star marks what is adsorbed. Each fragment is alone in its cell on a clean face, where a film that grows is crowded and rough. Energies are electronic, with no zero-point energy unless they say so. The slab is Cu100, with its lowest 50 atoms held, in a cell of 1.41 nm² by 25 Å, with a dipole correction. Its k-mesh is 2×2 shifted for structures and 3×3 shifted for energies, which are extrapolated from a Gaussian smearing of 0.2 eV. Each energy had a search for lower electronic states. rev-vdW-DF2's also tested for a magnet, and the other methods have spin only where it found one. Free molecules and solids were relaxed in rev-vdW-DF2 too, in cells and meshes of their own, and each method has one cutoff for them and the slab. Atoms count as bonded within 1.22 times the sum of their covalent radii plus 0.1 Å, and hollows of different stacking aren't told apart. Wavenumbers are with the slab held still, so by the reduced mass the stretch of a bond to one of its atoms is too low, by up to about half where that atom is much the lighter.", "search": "The learned potential PET-MAD relaxed 112 starts, which were made by docking it at random sites. It then tried 96 changes to the lowest. Another learned potential relaxed 144 more starts. DFT relaxed 4 of the proposed structures.", "known_errors": ["Against 9 binding energies of H, O and small molecules on Ru, Rh and Ir, derived from measurements, the mean absolute error was 0.33 eV (29% of the mean size) in rev-vdW-DF2, 0.49 (43%) in r²SCAN+rVV10, 0.33 (29%) in optB88-vdW and 0.29 (25%) in RPBE. In rev-vdW-DF2, all of them were too strong. RPBE's error is mostly that of NH₃ and two alkanes, which it binds too weakly or not at all. In rev-vdW-DF2, 7 differences between them of over 0.2 eV (0.61 on average) were 25% off, and 100% had the right sign. So rev-vdW-DF2 missed our pass mark (0.2 eV and 25%, with differences under 50% off and 85% right in sign). Trends between faces are barely tested. No measured case had a halogen, a precursor or a large ligand, or was on Mo or a compound.", "A random 75 early fragments were searched again, about three times as hard and from another seed. In rev-vdW-DF2 that found a state over 0.1 eV lower (3% of a mean formation energy) in 6 of them, by at most 0.8 eV. The larger ones among them had had about 50 to 65 starts on PET-MAD, where later ones have 112."], "first_starts_that_became_something_else_on_PET-MAD": {"[F][C]([F])([F])[C]12[CH][C]1([C]([F])([F])[F])[O][Si][O]2*": 2}, "formation_energy_eV": {"reaction": "6 HF(g) + 5 CH4(g) + 2 H2O(g) + SiH4(g) → cyclo[C(CF3)CHC(CF3)OSiO]* + 16.5 H2(g)", "rev-vdW-DF2": 8.38, "r²SCAN+rVV10": 8.85, "optB88-vdW": 8.07, "RPBE": 11.02, "range": "2.95 eV, 32% of their mean size (0.78 eV without RPBE)", "signs": "agree"}, "in_rev-vdW-DF2": {"bonded": "Si to 3 Cu", "bonds_to_the_slab_Å": {"Si14–Cu(s)": [2.24, 2.28, 2.59]}, "own_bonds_Å": {"F1–C2": 1.35, "C2–F3": 1.35, "C2–F4": 1.36, "C2–C5": 1.51, "C5–C6": 1.39, "C6–C8": 1.39, "C8–C9": 1.51, "C9–F10": 1.36, "C9–F11": 1.35, "C9–F12": 1.35, "C8–O13": 1.34, "O13–Si14": 1.74, "C5–O15": 1.33, "Si14–O15": 1.73}, "bader_charge_e": 0.09, "bader_charges_e": {"F1": -0.61, "C2": 1.76, "F3": -0.63, "F4": -0.62, "C5": 0.62, "C6": 0.03, "C8": 0.61, "C9": 1.76, "F10": -0.63, "F11": -0.63, "F12": -0.61, "O13": -1.31, "Si14": 1.57, "O15": -1.31}, "work_function_eV": {"clean": 5.04, "with_it": 5.06}, "d_band_centre_of_the_bonded_atoms_when_clean_eV": -2.45, "moment_of_the_cell_μB": 0.69, "largest_move_of_a_slab_atom_Å": 0.1, "wavenumbers_cm-1": "9 17 19 28 30 36 61 85 94 126 172 198 213 236 255 288 323 367 393 427 461 502 533 534 611 618 638 665 670 718 791 839 895 1040 1051 1061 1072 1114 1124 1200 1266 1288 1418 1495 3154", "poses_and_their_eV_above_it_on_the_structures_mesh": [["Si to 3 Cu", 0.0], ["C to 1 Cu; Si to 3 Cu", 0.09]], "structure_Å": "F1 0.00 0.00 4.92; C2 -0.29 1.28 4.57; F3 -0.15 2.06 5.66; F4 0.65 1.66 3.66; C5 -1.67 1.38 3.98; C6 -2.63 2.27 4.45; H7 -2.40 2.94 5.28; C8 -3.91 2.27 3.91; C9 -5.01 3.19 4.39; F10 -5.37 4.07 3.42; F11 -4.63 3.90 5.47; F12 -6.12 2.48 4.71; O13 -4.29 1.48 2.91; Si14 -3.13 0.83 1.78; O15 -1.86 0.58 2.94; Cu(s) -3.53 -0.52 0.04; Cu(s) -4.76 1.79 0.01; Cu(s) -2.19 1.87 -0.02"}, "run_times": ["a search for a fragment's poses with the learned potential PET-MAD (115 atoms): 1,247 s on 16 vCPUs (Intel Xeon).", "relaxations with a learned potential, and not DFT (115 atoms): 23 s on one shared H100.", "rev-vdW-DF2 relaxation of a slab, 5 runs (100 to 115 atoms): 52 to 1,721 s each on 16 vCPUs (AMD EPYC, Intel Xeon).", "rev-vdW-DF2 single point on a slab, with a search for lower electronic states, 3 runs (100 to 115 atoms): 39 to 3,726 s each on 16 vCPUs (AMD EPYC, Intel Xeon).", "r²SCAN+rVV10 single point on a slab, with a search for lower electronic states (100 atoms): 264 s on 16 vCPUs (AMD EPYC).", "optB88-vdW single point on a slab, with a search for lower electronic states (100 atoms): 194 s on 16 vCPUs (Intel Xeon).", "RPBE single point on a slab, with a search for lower electronic states (100 atoms): 118 s on 16 vCPUs (Intel Xeon).", "rev-vdW-DF2 force constants of an adsorbate by finite differences in the DFT code, 3 runs (115 atoms): 1,234 to 4,229 s each on 16 vCPUs (AMD EPYC, Intel Xeon).", "r²SCAN+rVV10 single point on a slab, with a search for lower electronic states (115 atoms): 539 s on 32 vCPUs (AMD EPYC).", "optB88-vdW single point on a slab, with a search for lower electronic states (115 atoms): 448 s on 32 vCPUs (AMD EPYC).", "RPBE single point on a slab, with a search for lower electronic states (115 atoms): 327 s on 32 vCPUs (AMD EPYC)."]}